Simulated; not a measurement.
{"material": "amorphous MgAl₂O₄", "defect": "C in place of O", "method": "These results are calculated by density functional theory, in the hybrid HSE06 unless a key names another functional. The film is modelled by 6 periodic cells, with no surface, which were chosen from 8 for a low energy and a wide gap. First the learned potential PET-MAD-S 1.6 quenched them from the melt at about 60 K/ps, with springs to keep hot anions from pairing. r²SCAN then aged each by keeping whichever of over 100 local disturbances lowered it, and r²SCAN+rVV10 relaxed it to zero stress. Plain r²SCAN then relaxed its atoms once more. Each site is a random O atom of a cell. The film only relaxes about the defect, and isn't melted or annealed with it, so an impurity that was there during growth may be bonded otherwise. Our plane-wave PAW DFT code relaxed each charge at fixed volume and spin, first in r²SCAN (500 eV) from distorted starts and from the neighbouring charges' structures, and then in HSE06 (450 eV) from the best of those, at the k-point (¼, ¼, ¼), with Γ too for the band edges. Spin–orbit coupling and zero-point motion are left out. Charged cells have Kumagai and Oba's correction, and vertical levels that of Gake et al., both in our own code, with the film's dielectric constants from perturbation theory in r²SCAN, at Γ in one to three of its cells.", "known_error": "In our tests, mostly on vacancies, H and main-group guests in oxides and nitrides, a site's thermodynamic level in HSE06 moved by 0.05 eV in VASP at the same structures (root mean square), by 0.2 in a cell four times as large, and by 0.2 with 60% more starts, which moved a mean of six sites by 0.1. Most hardly moved, and a few by 1 eV or more. Those starts moved HSE06's vertical levels by 0.4 eV, and formation energies in both HSE06 and r²SCAN by 0.2, apart from two sites in Si₃N₄. Where we compared them, HSE06's gaps of such cells lay from about 1.5 eV under measured ones (SiO₂ and AlN) to about 1 over (Nb₂O₅), so whether a level near an edge is in a real film's gap isn't settled.", "check_against_measurements": "In HSE06, eleven vertical levels in amorphous oxides were 0.9 eV from measured absorption, photoemission and detrapping energies (root mean square), which misses our bar of 0.6, though an absorption also has the attraction that these leave out. The error in a change was 1.2 eV, against 2.1 for predicting none. HSE06's thermodynamic levels in two silicate glasses failed against redox potentials in melts: under 80% of pairs were in order, and changes were worse than predicting none. A melt compensates each charge and these cells don't, and the errors follow the defect's charge, by about 1 eV for each unit.", "definitions": "A level is the Fermi level at which two relaxed charges are equal in energy, whatever barrier lies between them. A vertical level keeps the atoms of its first charge, and has no attraction between electron and hole. Each method's edges are its own highest filled and lowest empty levels of the same cell with nothing added. They can be tail states, and they and the film's own traps can lie on the miscoordinated atoms that a fast quench leaves. U is the level at which a charge gains an electron less that at which it loses one. It is given only at sites where every carrier is on or beside the defect, so its mean needn't be the difference of the mean levels. A carrier counts as spread if under about half of it lies in a sphere of 15 atoms' volume. So small a cell can't hold a shallow, hydrogen-like state. A state with no unpaired electron is spin-restricted. Each method has its own state of each charge, which is the lowest that it found, except that one with a spread carrier has to be 0.7 eV lower to count, and one with a carrier trapped elsewhere 0.5 eV. Charges that weren't tried can be lower, as the film itself can trap further carriers. A bond is any contact within 0.45 Å of the covalent radii's sum that no third atom bridges at over 80°. Formation energies have the Fermi level at the method's own valence edge, and exchange atoms with graphite and O₂ molecules. They leave out what the glass itself gained, where undoing the defect shows a gain. An atom's spin or share is that in its Voronoi cell.", "charges_tried": ["+2", "+1", "0", "−1", "−2"], "site": "3 of 6", "place_angstrom": [2.43, 11.02, 3.89], "bonds_of_the_O_that_was_there_in_r2scan": "Al at 1.73, Al at 1.84, Mg at 2.15 Å", "the_host_cells_atoms_by_number_of_bonds_in_r2scan": {"Al": {"4": 21, "5": 7, "6": 2}, "Mg": {"4": 1, "5": 12, "6": 2}, "O": {"2": 1, "3": 33, "4": 24, "5": 2}}, "structure_before_relaxing_made_from_the_r2scan_host": {"lattice_angstrom": [[10.257, -0.256, -0.118], [-0.259, 10.876, 0.151], [-0.118, 0.155, 10.275]], "positions_angstrom": {"Al1": [0.08, 9.85, 8.34], "Al2": [6.68, 8.64, 2.42], "Al3": [3.93, 1.21, 4.32], "Al4": [9.48, 2.02, 6.4], "Al5": [6.28, 7.71, 5.24], "Al6": [9.36, 8.42, 5.81], "Al7": [4.27, 3.64, 5.58], "Al8": [3.64, 8.59, 7.14], "Al9": [1.14, 7.04, 7.9], "Al10": [1.78, 1.08, 2.44], "Al11": [5.8, 4.53, 0.41], "Al12": [5.27, 0.43, 6.73], "Al13": [1.16, 3.9, 8.46], "Al14": [3.77, 10.62, 1.13], "Al15": [3.07, 3.81, 2.87], "Al16": [6.64, 5.72, 3.09], "Al17": [9.56, 0.28, 4.12], "Al18": [2.87, 5.58, 10.23], "Al19": [6.79, 10.56, 4.98], "Al20": [8.69, 4.76, 9.25], "Al21": [5.14, 2.03, 1.68], "Al22": [5.71, 8.4, 9.66], "Al23": [9.44, 7.4, 2.66], "Al24": [7.99, 2.78, 1.18], "Al25": [7.28, 2.84, 4.12], "Al26": [9.57, 4.56, 3.01], "Al27": [2.18, 1.19, 9.65], "Al28": [8.18, 6.97, 7.84], "Al29": [7.14, -0.04, 0.46], "Al30": [7.73, 10.25, 8.13], "Mg31": [1.93, 0.37, 6.34], "Mg32": [3.72, 7.47, 2.18], "Mg33": [9.62, 1.3, 9.29], "Mg34": [0.47, 7.15, 0.47], "Mg35": [3.81, 6.49, 5.07], "Mg36": [9.17, 4.87, 5.99], "Mg37": [2.66, 8.81, 10.04], "Mg38": [5.04, 6.29, 7.92], "Mg39": [1.63, 9.12, 3.28], "Mg40": [6.68, 3.42, 6.85], "Mg41": [9.62, 10.1, 1.17], "Mg42": [0.87, 3.24, 1.13], "Mg43": [4.36, 3.18, 8.61], "Mg44": [1.13, 6.76, 5.01], "Mg45": [1.37, 3.26, 5.03], "O46": [3.25, 1.27, 1.29], "O47": [4.48, 5.37, 9.58], "O48": [2.63, 7.43, 3.85], "O49": [1.04, 8.44, 9.01], "O50": [4.62, 4.54, 7.04], "O51": [3.19, 4.61, 4.5], "O52": [8.31, 3.09, 5.68], "O53": [8.67, 1.04, 7.57], "O54": [1.17, 0.63, 8.26], "O55": [7.57, 4.23, 0.18], "O56": [0.3, 1.49, 5.36], "O57": [2.46, 2.87, 9.02], "O58": [6.73, 2.59, 2.36], "O59": [9.47, 3.14, 2.0], "O60": [7.78, 7.21, 5.97], "O61": [6.44, 10.02, 9.43], "O62": [7.67, 7.18, 2.67], "O63": [0.44, 3.57, 6.93], "O64": [4.27, 2.52, 3.14], "O65": [5.5, 8.2, 1.16], "O66": [8.5, 9.8, 5.03], "O67": [2.54, 6.92, 0.66], "O68": [5.88, 3.38, 5.03], "O69": [8.71, 8.76, 7.62], "O70": [2.98, 9.26, 1.77], "O71": [1.73, 5.55, 8.79], "O72": [5.24, 2.89, 0.17], "O73": [3.17, 2.18, 5.63], "O74": [6.64, 7.19, 8.77], "O75": [5.64, 0.32, 1.32], "O76": [7.9, 4.92, 7.66], "O77": [9.32, 6.39, 9.23], "O78": [0.14, 8.65, 1.71], "O79": [5.43, 0.59, 4.91], "O80": [5.48, 1.95, 7.55], "O81": [5.45, 5.27, 1.91], "O82": [-0.14, 8.08, 4.34], "O83": [3.36, -0.14, 9.6], "O84": [0.92, 1.26, 0.61], "O85": [2.45, 7.29, 6.71], "O86": [10.0, 3.5, 9.45], "O87": [0.29, 0.18, 2.87], "O88": [7.74, 9.83, 1.75], "O89": [5.58, 6.46, 4.23], "O90": [3.52, 10.31, 6.87], "O91": [0.55, 9.61, 6.58], "O92": [10.09, 6.56, 6.64], "O93": [2.58, 4.32, 1.26], "O94": [8.13, 1.36, 0.19], "O95": [7.96, 1.1, 4.1], "O96": [-0.27, 6.12, 2.09], "O97": [4.14, 8.21, 8.82], "O98": [6.49, 10.28, 6.78], "O99": [9.13, 10.2, 9.5], "O100": [7.89, 4.6, 3.61], "O101": [4.93, 7.65, 6.36], "O102": [0.27, 4.95, 4.59], "O103": [1.63, 2.76, 3.06], "O104": [6.18, 9.08, 4.08], "C105": [2.43, 11.02, 3.89]}}, "gap_in_hse06_ev": 5.14, "gap_in_r2scan_ev": 4.09, "levels": [{"charges": "+2/+1", "above_valence_edge_in_hse06_ev": 2.56, "below_conduction_edge_in_hse06_ev": 2.58, "above_valence_edge_in_r2scan_ev": 1.45}, {"charges": "+1/0", "above_valence_edge_in_hse06_ev": 2.73, "below_conduction_edge_in_hse06_ev": 2.41, "above_valence_edge_in_r2scan_ev": 1.96}, {"charges": "0/−1", "above_valence_edge_in_hse06_ev": 3.48, "below_conduction_edge_in_hse06_ev": 1.65, "above_valence_edge_in_r2scan_ev": 2.49}, {"charges": "−1/−2", "above_valence_edge_in_hse06_ev": 4.31, "below_conduction_edge_in_hse06_ev": 0.83, "above_valence_edge_in_r2scan_ev": 3.54}], "vertical_levels": [{"from_charge": "+1", "to_charge": "+2", "above_valence_edge_in_hse06_ev": 0.36, "below_conduction_edge_in_hse06_ev": 4.78}, {"from_charge": "+1", "to_charge": "0", "above_valence_edge_in_hse06_ev": 4.48, "below_conduction_edge_in_hse06_ev": 0.66}, {"from_charge": "0", "to_charge": "+1", "above_valence_edge_in_hse06_ev": 0.92, "below_conduction_edge_in_hse06_ev": 4.22}, {"from_charge": "−1", "to_charge": "0", "above_valence_edge_in_hse06_ev": 1.61, "below_conduction_edge_in_hse06_ev": 3.53}, {"from_charge": "−1", "to_charge": "−2", "above_valence_edge_in_hse06_ev": 5.87, "below_conduction_edge_in_hse06_ev": -0.74, "notes_on_hse06": ["Here it lies within the conduction band."]}, {"from_charge": "−2", "to_charge": "−1", "above_valence_edge_in_hse06_ev": 2.59, "below_conduction_edge_in_hse06_ev": 2.55}], "u_by_charge_in_hse06_ev": {"+1": 0.17, "0": 0.76, "−1": 0.82}, "states_in_hse06": [{"charge": "+2", "unpaired_electrons": 0, "carriers": "on or beside the defect", "lowest_of_the_charges_tried_at_fermi_levels": "below 2.56 eV", "formation_energy_in_r2scan_ev": 5.33, "correction_included_in_hse06_ev": 0.7, "bonds_of_the_added_C": "O at 1.45, O at 1.54, Al at 1.91, Al at 1.96 Å", "new_bonds_between_anions": ["O46–C105 at 1.54 Å", "O70–C105 at 1.45 Å"], "other_minima": [{"uncorrected_energy_over_this_in_hse06_ev": 0.17, "unpaired_electrons": 2}, {"uncorrected_energy_over_this_in_hse06_ev": 0.25, "unpaired_electrons": 2}], "unpaired_electrons_tried_in_either_method": [0, 2], "starts": {"HSE06": 3, "r²SCAN": 14}, "largest_force_ev_per_angstrom": 0.024, "relaxed_positions_of_atoms_that_moved_over_0.15_angstrom": {"Al3": [4.05, 1.28, 4.17], "Al10": [1.43, 1.12, 2.48], "Al14": [4.19, 10.27, 1.22], "Al27": [2.29, 1.07, 9.78], "Al29": [7.31, -0.04, 0.4], "Mg31": [1.93, 0.42, 6.49], "Mg32": [3.95, 7.01, 2.35], "Mg35": [3.76, 6.36, 5.17], "Mg36": [8.84, 5.11, 5.78], "Mg37": [2.68, 8.69, 9.84], "Mg39": [1.56, 8.75, 3.18], "O46": [3.56, 1.05, 1.46], "O48": [2.62, 7.23, 3.82], "O54": [1.29, 0.52, 8.4], "O57": [2.48, 2.78, 9.17], "O63": [0.61, 3.46, 6.97], "O64": [4.37, 2.69, 3.09], "O65": [5.26, 8.57, 1.15], "O67": [2.68, 7.02, 0.76], "O70": [3.15, 9.78, 2.58], "O73": [3.17, 2.06, 5.53], "O75": [5.89, 0.34, 1.35], "O81": [5.46, 5.48, 1.79], "O83": [3.38, -0.36, 9.88], "O87": [0.11, 0.13, 2.94], "O88": [7.81, 9.72, 1.66], "O89": [5.46, 6.53, 4.09], "C105": [2.88, 11.17, 2.89]}}, {"charge": "+1", "unpaired_electrons": 1, "carriers": "on or beside the defect", "lowest_of_the_charges_tried_at_fermi_levels": "above 2.56 eV and below 2.73 eV", "formation_energy_in_r2scan_ev": 6.79, "correction_included_in_hse06_ev": 0.2, "bonds_of_the_added_C": "O at 1.46, Al at 1.96, Al at 2.03, Mg at 2.21 Å", "new_bonds_between_anions": ["O70–C105 at 1.46 Å"], "atoms_with_most_spin": [{"atom": "C105", "spin": 0.69}], "other_minima": [{"uncorrected_energy_over_this_in_hse06_ev": 0.06, "unpaired_electrons": 1}, {"uncorrected_energy_over_this_in_hse06_ev": 2.44, "unpaired_electrons": 1, "carriers": "some spread over the cell"}], "unpaired_electrons_tried_in_either_method": [1, 3], "starts": {"HSE06": 4, "r²SCAN": 15}, "largest_force_ev_per_angstrom": 0.046, "relaxed_positions_of_atoms_that_moved_over_0.15_angstrom": {"Al3": [4.06, 1.15, 4.23], "Al9": [1.01, 6.96, 7.93], "Al14": [3.89, 10.59, 1.24], "Mg32": [3.8, 7.45, 2.38], "Mg36": [8.9, 5.04, 5.8], "Mg37": [2.7, 8.65, 9.84], "Mg39": [1.37, 8.95, 3.36], "O54": [1.26, 0.55, 8.34], "O65": [5.35, 8.37, 1.14], "O67": [2.63, 7.03, 0.78], "O70": [3.37, 9.61, 2.61], "O73": [3.18, 2.05, 5.54], "O83": [3.24, -0.39, 9.87], "O89": [5.44, 6.58, 4.06], "C105": [2.77, 10.66, 3.42]}}, {"charge": "0", "unpaired_electrons": 0, "carriers": "on or beside the defect", "lowest_of_the_charges_tried_at_fermi_levels": "above 2.73 eV and below 3.48 eV", "formation_energy_in_r2scan_ev": 8.75, "bonds_of_the_added_C": "O at 1.56, Al at 1.94, Al at 1.95, Al at 2.04, Mg at 2.14 Å", "new_bonds_between_anions": ["O70–C105 at 1.56 Å"], "other_minima": [{"uncorrected_energy_over_this_in_hse06_ev": 0.44, "unpaired_electrons": 2}], "unpaired_electrons_tried_in_either_method": [0, 2], "starts": {"HSE06": 2, "r²SCAN": 21}, "largest_force_ev_per_angstrom": 0.032, "relaxed_positions_of_atoms_that_moved_over_0.15_angstrom": {"Al3": [3.99, 1.04, 4.07], "Al7": [4.28, 3.37, 5.66], "Al9": [1.01, 7.01, 7.99], "Al10": [1.56, 0.95, 2.34], "Al11": [5.95, 4.63, 0.3], "Al14": [3.66, 10.82, 1.39], "Al21": [5.21, 2.13, 1.46], "Mg32": [3.82, 7.43, 2.39], "Mg35": [3.81, 6.21, 5.13], "Mg37": [2.75, 8.71, 9.95], "Mg39": [1.53, 8.87, 3.38], "O46": [3.52, 1.65, 0.79], "O48": [2.6, 7.23, 3.94], "O51": [3.17, 4.37, 4.54], "O55": [7.73, 4.35, 0.21], "O57": [2.48, 2.88, 8.87], "O64": [4.36, 2.46, 3.01], "O67": [2.63, 7.01, 0.8], "O70": [3.31, 9.42, 2.45], "O72": [5.62, 2.96, -0.04], "O73": [3.14, 1.92, 5.46], "O80": [5.26, 2.05, 7.33], "O83": [3.1, -0.34, 9.98], "O87": [0.03, 0.28, 2.82], "O89": [5.5, 6.49, 4.11], "O103": [1.69, 2.59, 3.02], "C105": [2.7, 10.65, 3.18]}}, {"charge": "−1", "unpaired_electrons": 1, "carriers": "on or beside the defect", "lowest_of_the_charges_tried_at_fermi_levels": "above 3.48 eV and below 4.31 eV", "formation_energy_in_r2scan_ev": 11.23, "correction_included_in_hse06_ev": 0.23, "bonds_of_the_added_C": "Al at 1.90, Al at 1.97, Mg at 2.13, Mg at 2.30 Å", "atoms_with_most_spin": [{"atom": "C105", "spin": 0.76}], "other_minima": [{"uncorrected_energy_over_this_in_hse06_ev": 0.34, "unpaired_electrons": 1}, {"uncorrected_energy_over_this_in_hse06_ev": 2.17, "unpaired_electrons": 1, "carriers": "some spread over the cell"}], "unpaired_electrons_tried_in_either_method": [1], "starts": {"HSE06": 3, "r²SCAN": 14}, "largest_force_ev_per_angstrom": 0.025, "relaxed_positions_of_atoms_that_moved_over_0.15_angstrom": {"Mg31": [1.96, 0.14, 6.15], "O87": [0.08, 0.47, 2.73], "C105": [2.28, 10.88, 4.07]}}, {"charge": "−2", "unpaired_electrons": 0, "lowest_of_the_charges_tried_at_fermi_levels": "above 4.31 eV", "formation_energy_in_r2scan_ev": 14.77, "correction_included_in_hse06_ev": 0.94, "bonds_of_the_added_C": "Al at 1.84, Al at 1.88, Al at 2.06, Mg at 2.06 Å", "other_minima": [{"uncorrected_energy_over_this_in_hse06_ev": 0.27, "unpaired_electrons": 0}], "unpaired_electrons_tried_in_either_method": [0], "starts": {"HSE06": 2, "r²SCAN": 9}, "largest_force_ev_per_angstrom": 0.032, "relaxed_positions_of_atoms_that_moved_over_0.15_angstrom": {"Al3": [3.9, 1.1, 4.18], "Al10": [1.59, 1.11, 2.44], "Al14": [3.48, 10.61, 1.65], "Al21": [5.03, 2.02, 1.58], "Mg32": [3.88, 7.08, 2.14], "Mg37": [2.78, 8.75, 10.15], "Mg39": [1.93, 8.87, 3.15], "O46": [3.29, 1.58, 1.09], "O48": [2.65, 7.13, 3.81], "O65": [5.73, 7.96, 1.1], "O70": [3.39, 8.87, 1.77], "O72": [5.38, 2.92, 0.1], "O83": [3.07, -0.24, 10.0], "O87": [-0.04, 0.48, 2.76], "C105": [2.52, 10.82, 3.46]}}]}